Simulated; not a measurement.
{"formula": "Ca4Al6O13", "space_group": "I-43m", "property": "vacancy", "of": {"defect": "Ca vacancy", "charge": 0}, "method": {"name": "r²SCAN supercell, relaxed in a fixed cell", "program": "dft", "known_error": "In 25 pure metals the vacancy's energy was 0.3 eV from the measured one on average and up to 1.1 eV off, and five vacancies other than O's in compounds with a gap were 0.2 to 1.1 eV too low; no alloy or metallic compound was checked, and of magnetic compounds only two oxides, whose O vacancies were 0.3 and 0.9 eV too high."}, "notes": ["It is in a supercell of 92 atoms that repeats every 12.4 Å.", "In the compound the chemical potential of Ca is at most its element's, and wherever it is lower, the vacancy costs less by as much.", "Only the neutral defect was calculated, though in a crystal with a gap a charged one may cost less.", "The remaining notes are on the crystal's structure and ground state.", "The gap in r²SCAN is typically 20 to 30% too narrow, by our tests."], "caution": "Some of these results are doubtful; see the notes after them.", "structure": {"cell": {"a": 8.795}, "sites": [["Ca", "8c", 0.1538, 0.1538, 0.1538], ["Al", "12d", 0.25, 0.5, 0], ["O", "2a", 0, 0, 0], ["O", "24g", 0.1397, 0.1397, 0.4101]], "relaxed_in": "r²SCAN", "starting_structure": "a calculated one from the Materials Project"}, "values": {"formation_energy_with_its_atom_put_in_its_element_eV": 10.4, "the_same_with_no_atom_moved_eV": 11.13, "element_as": "fcc Ca (space group Fm-3m)", "change_of_net_moment_muB": 2.0}, "ground_state": {"method": "r²SCAN", "program": "dft", "energy_above_hull_meV_per_atom": 38, "magnetic_order": "none"}, "notes_on_the_results": {"notes": ["Relaxing moves the nearest atoms: 4 O by 0.07 to 0.60 Å outwards.", "The crystal's gap in r²SCAN is 4.51 eV, and the vacancy leaves 1.0 electrons in it, about 0.5 eV above the valence band, and 1.0 empty states in it, about 0.5 eV above the valence band, and 1.0 empty states in it, about 1.0 eV above the valence band. Further filled levels lie up to about 0.2 eV above the valence band.", "Many real oxides, nitrides and halides trap a hole on one or two anions beside a cation's vacancy, and a functional without exact exchange tends to spread it. So such a vacancy's empty levels may lie much deeper in the gap, and nothing here shows that it is a shallow acceptor.", "A learned potential (PET-OMat) gave DFT its first guess, and found no other low minimum by pushing the atoms around this vacancy. From the undistorted crystal, DFT reached the same energy. A further starting structure for DFT had a new bond between two of the vacancy's anions. That gave no clearly lower form.", "The remaining notes are on the crystal's structure and ground state.", "Learned potentials relaxed some other structures of this formula and put them higher, and DFT didn't calculate them, so one may still be lower."]}, "run_times": {"this_property": ["The learned potential PET-OMat, relaxations of a supercell with a vacancy (91 atoms, 1 defect position): 58 s on 16 vCPUs (AMD EPYC).", "r²SCAN relaxation in a fixed cell, 7 runs (2×2×2 k-mesh): from 22 s (92 atoms, 5 steps) to 1.7 min (91 atoms, spin-polarised, 7 steps) on 16 vCPUs (AMD EPYC), summing to 6.2 min.", "r²SCAN single point, 5 runs (91 atoms, spin-polarised): from 40 s to 77 s (both of those: 2×2×2 k-mesh) on 16 vCPUs (AMD EPYC), summing to 4.8 min.", "r²SCAN single point, 2 runs (23 atoms): 8 s (32 k-points) and 10 s (4×4×4 k-mesh) on 4 vCPUs (AMD EPYC).", "Together these used 3.2 vCPU-hours.", "Its runs, timed or not, include those on the perfect crystal, but not any shared ones behind its element's energy."]}}